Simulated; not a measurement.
{"formula": "GdPd", "space_group": "Cmcm", "property": "relaxed structure and ground state", "method": {"name": "PBE0", "program": "dft", "in_general": "The crystal is relaxed with density functional theory in a plane-wave PAW code, using PBE0, a hybrid functional with a quarter of exact exchange, with spin. DFT starts from a learned potential's guess (PET-MAD or PET-OMat) where that lies near the starting structure, and from the starting structure too where the guess goes far. A few collinear magnetic orders are tried wherever a moment survives, and the relaxation keeps the starting symmetry unless such an order lowers it. All this is at 0 K, for perfectly ordered crystals, without zero-point energy, spin–orbit coupling, a Hubbard U or long-range dispersion forces. Here r²SCAN relaxes each crystal first and searches its magnetic orders. PBE0 then relaxes it again on a coarser k-mesh, and its energy is corrected to the usual mesh by the change that r²SCAN shows between the two. In HSE06, where we tested it, that leaves an error of about 2 meV per atom in an insulator, and up to 20 in a metal. Where both functionals give a crystal no moments and a gap of over 0.15 eV, and r²SCAN shows that the coarser mesh displaces its structure, that is corrected in the same way."}, "notes": ["PBE0 began from r²SCAN's result, and ran on a coarser k-mesh. Its energy is corrected to the usual mesh by the change that r²SCAN shows between the two, which in a metal leaves it uncertain by 5 to 20 meV per atom."], "structure": {"cell": {"a": 3.782, "b": 10.637, "c": 4.614}, "sites": [["Gd", "4c", 0, 0.1366, 0.25], ["Pd", "4c", 0, 0.4146, 0.25]], "relaxed_in": "PBE0", "starting_structure": "a measured one from the Crystallography Open Database", "before_relaxation": {"space_group": "Cmcm", "cell": {"a": 3.736, "b": 10.55, "c": 4.548}, "sites": [["Gd", "4c", 0, 0.14, 0.25], ["Pd", "4c", 0, 0.415, 0.25]]}}, "values": {"volume_Å3_per_atom": 23.2, "density_g_per_cm3": 9.44, "formation_energy_eV_per_atom": -0.931, "band_gap_eV": 0.0, "magnetic_order": "ferromagnetic", "net_spin_moment_μB_per_formula_unit": 7.37, "largest_atomic_spin_moment_μB": 7.12}, "measured": ["Measured at an unlisted temperature: a = 3.736 Å, b = 10.550 Å and c = 4.548 Å (Comptes Rendus Hebdomadaires des Seances de l'Academie des Sciences, Serie B 266, 1483, 1968; COD 1522695). The relaxed volume is 3.5% larger. In the measured cell, the relaxed fractional coordinates put every atom within 0.04 Å of its measured place."], "notes_on_the_results": {"notes": ["Relaxed GdPd: space group Cmcm, 4 atoms in the primitive cell, 23.20 Å³ per atom, 9.44 g/cm³", "Neighbours: Gd has 7 Pd (1 at 2.96 and 6 at 3.03 Å) and 8 Gd (2 at 3.71, 2 at 3.78 and 4 at 3.84 Å). Pd has 2 Pd at 2.94 Å and 7 Gd (1 at 2.96 and 6 at 3.03 Å).", "Formation energy: −0.931 eV per atom, from ferromagnetic hcp Gd (space group P6_3/mmc) and fcc Pd (space group Fm-3m, ferromagnetic in the lowest state that our search found in PBE0, unlike the real metal).", "Magnetism: ferromagnetic, with a net moment of 7.37 μB per formula unit (μ₀M = 1.851 T). The moments within atomic spheres, whose radii are about 0.4 of each atom's shortest bond and so grow with it, are Gd 7.12 μB. r²SCAN searched the magnetic orders from nine collinear starts, and its best with opposed spins was then relaxed in PBE0 too. In PBE0 that lies 5.0 meV per Gd above parallel spins, give or take 40 on these k-meshes, which is too little to rank them. In r²SCAN itself, the best order with opposed spins lies 2.1 meV per Gd above parallel spins.", "r²SCAN had relaxed the crystal to 22.85 Å³ per atom.", "Band gap (PBE0): none, so it is a metal."]}, "run_times": {"this_calculation": ["r²SCAN single point, 12 runs (spin-polarised): from 6 s (4 atoms, 120 k-points) to 19 s (8 atoms, 192 k-points, light settings) on 4 vCPUs (AMD EPYC), summing to 2.6 min.", "r²SCAN single point, 4 runs (spin-polarised): from 8 s (8 atoms, 192 k-points, light settings) to 26 s (8 atoms, 1,280 k-points) on 16 vCPUs (AMD EPYC), summing to 71 s.", "r²SCAN relaxation, 4 runs (spin-polarised): from 7 s (4 atoms, 420 k-points, 5 steps) to 66 s (8 atoms, 1,280 k-points, 4 steps) on 16 vCPUs (AMD EPYC), summing to 2.3 min.", "PBE0 single point, 4 runs (spin-polarised): from 2.3 min (4 atoms, 288 k-points) to 14 min (8 atoms, 144 k-points) on 16 vCPUs (AMD EPYC), summing to 31 min.", "PBEsol+U single point, 4 runs (spin-polarised): from 3 s (4 atoms, 36 k-points) to 5 s (8 atoms, 12 k-points) on 4 vCPUs (AMD EPYC), summing to 16 s.", "PBEsol+U search for the lowest filling of the orbitals, 2 runs (spin-polarised, light settings): 3 s (4 atoms, 36 k-points) and 12 s (8 atoms, 12 k-points) on 4 vCPUs (AMD EPYC).", "PBE0 relaxation, 2 runs (spin-polarised, 5 steps): 7.6 min (4 atoms, 288 k-points) and 35 min (8 atoms, 144 k-points) on 16 vCPUs (AMD EPYC).", "Together these used 21 vCPU-hours."]}}